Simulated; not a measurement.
{"what": "The passage of one K atom through monolayer 1H-MoS₂ with Nb in place of one Mo.", "series": ["Metals through monolayer 1H-MoS₂ with Nb in place of one Mo (the metal changes)", "K through openings in monolayer 1H-MoS₂ (the opening changes)"], "method": "Plane-wave PAW DFT in our DFT code, with a smooth cutoff about 450 eV, Gaussian smearing of 0.01 eV, a dipole correction and a search for lower electronic states at each minimum and top. Structures, and every value that names no other method, are from r²SCAN+rVV10 on Γ alone, at its own lattice constant. The values of HSE06+rVV10, rev-vdW-DF2, RPBE are single points at those structures, and not their own minima or saddles. HSE06's rVV10 has our DFT code's own fitted damping. RPBE has no dispersion. Each value under energies includes the change that r²SCAN+rVV10 gave on a Γ-centred 3×3 k-mesh. The periodic cell is neutral, with one guest, and the sheet free-standing, with no substrate, metal film or field. Energies are static, with no zero-point or thermal terms, and with collinear spin and no spin–orbit coupling.", "search": "The learned potential PET-MAD-S 1.6 proposed the structures: it dropped the atom on up to ten spots of each face (or of one, where they're alike) and put it at 16 random places in the sheet, all within 2.4 Å of the defect's middle, and relaxed 13 ways through, of which 3 had their minima relaxed in DFT. The minima and tops given here were then relaxed in r²SCAN+rVV10, with every atom free and the cell fixed, the tops by a climbing elastic band. The atom was also dropped into the widest channel in r²SCAN+rVV10 itself. The path is the lowest over all those hops, which may be joined through copies by symmetry. Hops that looked far lower than the highest weren't climbed. No path was tried on which the atom stays behind in place of one of the sheet's, so a lower route may exist. The landings and the path were chosen on the coarser k-mesh. In choosing the deepest minimum, one more within 0.15 eV of the lowest was also compared on the finer one.", "lab_check": "The barriers are unchecked, as we found no measured one for a metal's passage through a known opening. Against related measurements, mostly on supported sheets or bulk crystals, r²SCAN+rVV10 missed two of our marks. Taking a top under the free atom's energy plus 0.3 eV as passable, it gave 4 of 5 reported outcomes (3 of them inferred with DFT's help), but not the only one that was blocked, Au at bilayer silica. For K on graphene it gave a binding 46% (0.46 eV) stronger, and a height just over 7% lower, than those on graphite, against marks of 25% and 7%. It met our marks on 6 bond lengths in graphene's holes (1.2% off on average; 4 are EXAFS fits of N-doped carbon powders) and on adatoms' sites and magnetism (5 of 6 right, but not Co's site).", "known_errors": "The search can miss a lower path or minimum. A second one, with other random starts and twice the effort, moved 5 of 58 random cases' barriers by over 0.1 eV: one down by 0.4 eV (53%), and four up by 8 to 14%. Another learned potential led DFT to a barrier over 0.1 eV lower in 2 of 27 (by 4 to 5%), and to such a deeper minimum in 1 of 28 (by 7% of its binding). Cells about twice as large moved 10 barriers by 0.05 eV on average (1.5% of their mean, but 45% of the smallest), and their binding energies by up to 7%, though the cases that depend most on the k-mesh weren't among them. In 4 cases VASP, on the same structures, differed by up to 0.02 eV in the barrier (at most 8%) and up to 0.13 eV in the binding energy (29% of that one).", "definitions": "A minimum counts if the guest has pulled none of the sheet's atoms from its place and lies within 3.2 Å of the defect's axis, or else only where no other was found. A landing is the lowest such one that an atom dropped from that side relaxed into, which can lie within the sheet, or at which the proposed paths stopped at over 2.1 Å from the middle on that side, if the way from there has the same top. A barrier is the path's top over that landing, so it leaves out the energy to get away again afterwards. The binding energy is the free atom's and the empty sheet's, less that of the deepest minimum that counts, which needn't lie on the path. A height is over the sheet's middle plane, as that lies about the atom. The solid metal is bcc K.", "empty_sheet": {"cell": "Mo26S54Nb1", "unstrained_lattice_constant_A": 3.172, "faces_are_alike": true, "widest_straight_channel_radius_to_the_nuclei_A": 1.82, "cell_moment_muB": {"r²SCAN+rVV10": 1.0, "HSE06+rVV10": 1.0, "rev-vdW-DF2": 1.0, "RPBE": 1.0}, "highest_filled_and_lowest_empty_level_from_the_upper_vacuum_eV": {"r²SCAN+rVV10": [-6.12, -5.98], "HSE06+rVV10": [-6.37, -6.03]}, "about": "This is the lowest form that was found from starts near the plain cut. One whose atoms have hopped to other sites could be lower.", "largest_move_as_the_opening_relaxed_A": 0.05}, "free_atom_moment_muB": {"r²SCAN+rVV10": 1.0, "HSE06+rVV10": 1.0, "rev-vdW-DF2": 1.0, "RPBE": 1.0}, "energies": {"barrier_from_above_eV": {"r²SCAN+rVV10": 11.97, "HSE06+rVV10": 11.63, "rev-vdW-DF2": 11.6, "RPBE": 12.17}, "binding_energy_eV": {"r²SCAN+rVV10": 3.78, "HSE06+rVV10": 3.87, "rev-vdW-DF2": 3.49, "RPBE": 3.14}, "top_over_the_free_atom_eV": {"r²SCAN+rVV10": 8.19, "HSE06+rVV10": 7.76, "rev-vdW-DF2": 8.11, "RPBE": 9.03}, "deepest_minimum_over_the_solid_metal_eV": {"r²SCAN+rVV10": -2.86}, "top_over_the_solid_metal_eV": {"r²SCAN+rVV10": 9.11}, "deepest_minimum_over_an_adatom_on_the_perfect_sheet_eV": {"r²SCAN+rVV10": -1.85, "HSE06+rVV10": -1.95, "rev-vdW-DF2": -1.87, "RPBE": -1.92}, "top_over_an_adatom_on_the_perfect_sheet_eV": {"r²SCAN+rVV10": 10.12, "HSE06+rVV10": 9.68, "rev-vdW-DF2": 9.73, "RPBE": 10.25}}, "agreement": {"barrier_from_above": "The 4 functionals span 0.57 eV (5% of r²SCAN+rVV10's value), and agree on the sign.", "binding_energy": "The 4 functionals span 0.73 eV (19% of r²SCAN+rVV10's value), and agree on the sign.", "top_over_the_free_atom": "The 4 functionals span 1.27 eV (16% of r²SCAN+rVV10's value), and agree on the sign."}, "rates": {"about": "log₁₀ of the passages a second of an atom at the upper landing, by Arrhenius's law with an assumed, and not calculated, attempt frequency of 10¹³ per second. It leaves out getting away on the far side, and the atom's leaving by easier ways.", "at_100_C": {"r²SCAN+rVV10": -148.7, "HSE06+rVV10": -144.1, "rev-vdW-DF2": -143.7, "RPBE": -151.4, "spread_in_decades": 7.7}, "at_400_C": {"r²SCAN+rVV10": -76.6, "HSE06+rVV10": -74.1, "rev-vdW-DF2": -73.8, "RPBE": -78.1, "spread_in_decades": 4.3}}, "landing_from_above": {"height_A": 4.01, "nearest_neighbours_A": {"S": [3.09, 3.09, 3.09]}, "guest_hirshfeld_moment_muB": 0.0, "guest_bader_charge_e": 0.9, "largest_move_of_a_sheet_atom_A": 0.01, "cell_moment_muB": {"r²SCAN+rVV10": 0.0, "HSE06+rVV10": 0.0, "rev-vdW-DF2": 0.0, "RPBE": 0.0}, "highest_filled_and_lowest_empty_level_from_the_upper_vacuum_eV": {"r²SCAN+rVV10": [-5.06, -3.31], "HSE06+rVV10": [-5.33, -3.19]}}, "top_of_the_path": {"height_A": 0.0, "nearest_neighbours_A": {"Mo": [2.29, 2.9, 3.34, 3.39], "S": [2.6, 2.6, 2.98, 2.98, 2.99, 2.99], "Nb": [2.81]}, "guest_hirshfeld_moment_muB": 0.01, "guest_bader_charge_e": 0.6, "sheet_bonds_opened": ["Mo–Nb from 3.20 to 4.92 Å", "Mo–S from 2.40 to 4.52 Å", "Mo–S from 2.40 to 4.52 Å"], "sheet_bonds_made": ["Mo–S from 3.96 to 2.47 Å", "Mo–S from 3.96 to 2.47 Å"], "largest_move_of_a_sheet_atom_A": 1.6, "cell_moment_muB": {"r²SCAN+rVV10": 0.0, "HSE06+rVV10": 0.0, "rev-vdW-DF2": 0.0, "RPBE": 0.0}, "highest_filled_and_lowest_empty_level_from_the_upper_vacuum_eV": {"r²SCAN+rVV10": [-5.67, -5.23], "HSE06+rVV10": [-6.0, -5.08]}, "energy_of_bending_the_sheet_alone_eV": 7.65}, "path": {"about": "From above to below, in r²SCAN+rVV10, without the finer mesh. Energies count from the landing from above, and the images' include the smearing's entropy.", "steps": [{"minimum_eV": 0.0, "height_A": 4.01, "nearest_neighbours_A": {"S": [3.09, 3.09, 3.09]}}, {"hop": "climbed", "top_eV": 11.89, "images_height_A": [4.01, 4.1, 3.49, 1.9, 0.0, -1.88, -3.48, -4.1, -4.01], "images_eV": [0.0, 0.12, 3.33, 10.17, 11.94, 10.22, 3.36, 0.12, 0.0], "images_cell_moment_muB": [0, 0, 0, 0, 0, 0, 0, 0, 0]}, {"minimum_eV": 0.0, "height_A": -4.01, "nearest_neighbours_A": {"S": [3.09, 3.09, 3.09]}}], "crosses_this_far_from_the_axis_A": 2.6, "higher_paths_tops_eV": [12.18, 12.95]}, "structures": {"about": "Cartesian positions in Å, from r²SCAN+rVV10, of the guest and of 24 of the sheet's atoms about its way.", "cell": [[14.276, 8.242, 0.0], [-14.276, 8.242, 0.0], [0.0, 0.0, 17.0]], "empty": ["Mo 3.20 -0.01 0.00", "S -3.17 1.83 1.55", "S -3.17 1.83 -1.55", "Nb 0.00 0.00 0.00", "S 1.63 -0.94 1.56", "S 1.63 -0.94 -1.56", "Mo -1.59 2.78 0.00", "S 0.00 1.88 1.56", "S 0.00 1.88 -1.56", "Mo 1.59 2.78 0.00", "Mo 0.00 -5.49 0.00", "Mo -1.61 -2.77 0.00", "S 0.00 -3.66 1.55", "S 0.00 -3.66 -1.55", "Mo 1.61 -2.77 0.00", "S 3.19 -3.68 1.55", "Mo -4.78 -2.76 0.00", "S -3.19 -3.68 1.55", "S -3.19 -3.68 -1.55", "S -4.78 -0.92 1.55", "S -4.78 -0.92 -1.55", "Mo -3.20 -0.01 0.00", "S -1.63 -0.94 1.56", "S -1.63 -0.94 -1.56"], "landing_from_above": ["K 0.00 0.00 4.01", "Mo 3.20 0.00 0.00", "S -3.18 1.84 1.56", "S -3.18 1.83 -1.55", "Nb 0.00 0.00 0.00", "S 1.64 -0.94 1.57", "S 1.62 -0.94 -1.57", "Mo -1.60 2.77 0.00", "S 0.00 1.89 1.57", "S 0.00 1.87 -1.57", "Mo 1.60 2.77 0.00", "Mo 0.00 -5.50 0.00", "Mo -1.60 -2.77 0.00", "S 0.00 -3.67 1.56", "S 0.00 -3.67 -1.55", "Mo 1.60 -2.77 0.00", "S 3.19 -3.68 1.56", "Mo -4.77 -2.75 0.00", "S -3.19 -3.68 1.56", "S -3.18 -3.67 -1.56", "S -4.78 -0.92 1.56", "S -4.77 -0.92 -1.56", "Mo -3.20 0.00 0.00", "S -1.64 -0.94 1.57", "S -1.62 -0.94 -1.57"], "top_of_the_path": ["K -1.53 -2.08 0.00", "Mo 3.09 -0.01 0.00", "S -3.21 2.09 1.56", "S -3.21 2.09 -1.56", "Nb -0.05 0.31 0.00", "S 1.48 -0.98 1.53", "S 1.48 -0.98 -1.53", "Mo -1.60 2.98 0.00", "S 0.01 2.12 1.58", "S 0.01 2.12 -1.58", "Mo 1.61 2.88 0.00", "Mo 0.43 -5.76 0.00", "Mo -1.57 -4.37 0.00", "S 0.22 -3.90 1.58", "S 0.22 -3.90 -1.58", "Mo 1.71 -2.85 0.00", "S 3.26 -3.74 1.57", "Mo -4.84 -2.79 0.00", "S -3.35 -3.86 1.57", "S -3.35 -3.86 -1.57", "S -4.66 -0.90 1.52", "S -4.66 -0.90 -1.52", "Mo -3.19 0.31 0.00", "S -1.64 -0.23 1.83", "S -1.64 -0.23 -1.83"]}, "run_times": ["relaxation with r²SCAN+rVV10 in our DFT code (3 atoms): 6 s on 8 vCPUs (AMD EPYC).", "starting structures, relaxed by the learned potential PET-MAD-S 1.6 (81 atoms): 45 s on 4 vCPUs (AMD EPYC).", "r²SCAN+rVV10 relaxations in our DFT code, with searches for lower electronic states, 10 runs (81 to 82 atoms): 149 to 886 s each on 16 vCPUs (AMD EPYC, Intel Xeon).", "a search for resting places and paths, by the learned potential PET-MAD-S 1.6 (82 atoms): 1,352 s on 8 vCPUs (Intel Xeon).", "r²SCAN+rVV10 climbing elastic band in our DFT code, with a search for lower electronic states at its top, 4 runs (82 atoms): 625 to 3,973 s each on 16 vCPUs (AMD EPYC, Intel Xeon).", "single points in our DFT code, with searches for lower electronic states, by r²SCAN+rVV10, rev-vdW-DF2, RPBE, 5 runs (1 to 82 atoms): 61 to 872 s each on 16 vCPUs (AMD EPYC, Intel Xeon, Intel Xeon 6975P-C).", "HSE06+rVV10 single point in our DFT code, started from r²SCAN+rVV10's, with searches for lower electronic states, 2 runs (82 atoms): 32 to 36 s each on one H100.", "single points in our DFT code, with searches for lower electronic states, by r²SCAN+rVV10 (81 atoms): 171 s on 16 vCPUs (AMD EPYC).", "HSE06+rVV10 single point in our DFT code, started from r²SCAN+rVV10's, with searches for lower electronic states, 2 runs (1 to 81 atoms): 13 to 78 s each on one H200.", "r²SCAN+rVV10 relaxation of the solid metal in our DFT code (1 atoms): 17 s on 8 vCPUs (AMD EPYC)."]}